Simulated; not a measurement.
{"formula": "Na3FeS3", "space_group": "P2_1/c", "property": "lattice thermal conductivity", "of": {"temperature_K": 600}, "method": {"name": "the phonons' Boltzmann equation with three-phonon, four-phonon and isotope scattering but none by spins, and wave-like tunnelling between branches, on forces from r²SCAN", "program": "The DFT code, phono3py 4.13 and FourPhonon 1.3, with our own scripts for the force constants", "known_error": "In our tests near 300 K, some in PBEsol, crystals that were too anharmonic for this method or had imaginary modes came out at 0.3 to 4 times the measured value."}, "notes": ["The crystal is taken as perfectly ordered, and any mixing of its elements on one kind of site, as in a solid solution, would usually lower the conductivity, and greatly if their masses differ widely.", "The forces are those of the antiferromagnetic state that was calculated, at 0 K. Heat that the spins carry is left out, and so is their scattering of phonons. That scattering would lower the lattice's part, above all where the spins are disordered. In our test at 300 K, MnF₂, MnO and MnTe, and NiO and Fe₂O₃ with a U, came out at 0.7 to 1.4 times their measured conductivities, but Cr₂O₃ at 3.4 times.", "An element's sites are numbered in the order in which the structure lists them.", "Wavevectors q are in the reciprocal axes of the conventional cell.", "The remaining notes are on the crystal's structure and ground state.", "r²SCAN can choose the wrong magnetic order, or give one to a crystal that really has none."], "caution": "Some of these results are doubtful; see the notes after them.", "structure": {"cell": {"a": 7.116, "b": 6.855, "c": 14.441, "beta": 119.91}, "sites": [["Na", "4e", 0.0563, 0.018, 0.2829], ["Na", "4e", 0.2732, 0.5127, 0.614], ["Na", "4e", 0.3061, 0.0129, 0.596], ["Fe", "4e", 0.3445, 0.6315, 0.4227], ["S", "4e", 0.0544, 0.7486, 0.4263], ["S", "4e", 0.3455, 0.7296, 0.2748], ["S", "4e", 0.3438, 0.2015, 0.9271]], "relaxed_in": "r²SCAN", "starting_structure": "a calculated one from the Materials Project"}, "values": {"conductivity_W_per_m_K": null}, "ground_state": {"method": "r²SCAN", "program": "dft", "energy_above_hull_meV_per_atom": 0, "magnetic_order": "antiferromagnetic"}, "notes_on_the_results": {"notes": ["The conductivity isn't settled, since in displacements as large as thermal motion's at 600 K the cubic forces are 32.0% of the harmonic ones, and we trust force constants of the lattice at rest only up to 30%. The fitted force constants give no imaginary phonon.", "Its phonons' widths are on average 12.4% of their frequencies, where we trust this perturbation theory only up to 8%. Without four-phonon scattering, whose calculated rates are unsure once they are so high, the mean width would be 6.3%. The solution itself came to 0.58 W/(m K), as a mean over directions. That and the figures below may be far off, and count as no values. In our tests, crystals that were too anharmonic mostly came out at 0.4 to 0.9 times their measured conductivities, but CuI at 4 times. The force constants were fitted to the forces in 70 randomly displaced supercells, with Born charges found by perturbation theory with PBEsol+U, on the crystal as relaxed in that, with a U of 3.5 eV on Fe.", "By direction, the solution came to 0.56 W/(m K) along a, 0.58 along b and 0.56 along c, and its principal values are 0.54, 0.58 and 0.62. The lowest lies 28° from a.", "The heat capacity is 1.86 MJ/(m³ K). In displacements as large as classical thermal motion's, the cubic forces are 32% of the harmonic ones. The strongest bonds set that figure, which says little of a loosely held atom. Over all the modes, most of which carry little heat, the phonons' widths are on average 12.4% of their frequencies, and would be 6.3% without four-phonon scattering. Four-phonon collisions make 29% of the scattering of those that carry the heat.", "Half of the heat is carried by phonons below 39 cm⁻¹, and nine tenths below 125, in a spectrum that reaches 395 and whose widest gap runs from 297 to 343. Half is carried by free paths of over 5.6 nm, in modes that hold 0.45% of the heat capacity. Half is carried by phonons that are faster than 2.3 km/s, and half by those that live longer than 1.9 ps. These medians follow whichever modes still carry the heat, so more scattering can raise them.", "By frequency, in steps of 20 cm⁻¹ from zero, the shares of the heat are 7, 50, 22, 6, 3, 1, 2, 2 and 1%, with 5% above 180. By branch, counted from the lowest at each wavevector, the first 6 carry 22, 28, 24, 4, 4 and 1%, and the other 78 together 17%.", "These are the 8 modes with the largest shares of the heat on this mesh of 189 wavevectors, each with its number of equivalent wavevectors, its frequency, speed and lifetime, and their joint share: branch 2 at q = (1/7, 1/9, −2/7), ×4, 26 cm⁻¹, 3.0 km/s, 6.0 ps, 4.9%; branch 3 at q = (0, 1/9, 0), ×2, 24 cm⁻¹, 4.4 km/s, 6.2 ps, 4.3%; branch 3 at q = (1/7, 0, 1/21), ×2, 39 cm⁻¹, 4.4 km/s, 3.4 ps, 4.1%; branch 3 at q = (1/7, 1/9, 1/21), ×4, 46 cm⁻¹, 4.1 km/s, 1.9 ps, 3.0%; branch 3 at q = (1/7, 0, −2/7), ×2, 34 cm⁻¹, 4.2 km/s, 2.8 ps, 2.8%; branch 2 at q = (0, 1/9, 1/3), ×4, 27 cm⁻¹, 2.6 km/s, 3.8 ps, 2.6%; branch 2 at q = (0, 1/9, 0), ×2, 14 cm⁻¹, 2.6 km/s, 10 ps, 2.6%; branch 3 at q = (1/7, 1/9, −2/7), ×4, 37 cm⁻¹, 3.7 km/s, 2.0 ps, 2.4%. The modes nearest Γ also stand for the longer waves that the mesh misses, so their shares, and those of the lowest frequencies, depend on the mesh. The four-phonon rates are sampled at random, so the lifetime and share of a mode that is scattered mostly that way can be far off.", "It would be 21% higher without four-phonon scattering, the same with one isotope of each element, and the same by relaxation times, which treat every collision as resisting the flow. Tunnelling between modes gives 57% of it, or 0.33 W/(m K), which is left out of the shares of the heat above. Our own correction for the longest sound waves, which phono3py's mesh samples poorly, gives 8% of the conductivity. In grains of 100 nm, whose walls scatter every phonon, it is 0.56 W/(m K), or 97% as much. That includes 0.33 W/(m K) of tunnelling, which was calculated again with the walls' scattering added to the modes' widths. Of the heat in those grains, tunnelling aside, half is carried below 39 cm⁻¹ and nine tenths below 133, and the lowest three branches carry 72%. With tunnelling, the conductivity within such a grain is 0.54 W/(m K) along a, 0.55 along b and 0.55 along c. Tunnelling isn't calculated again for the mean values without four-phonon scattering and with one isotope of each element, but is held at 0.33 W/(m K).", "By the fitted force constants, the lowest optical mode at Γ is 56 cm⁻¹, moving the atoms mostly along a, with 60% of its kinetic energy on S (40% on S3 and 15% on S1), 29% on Fe and 11% on Na; and the lowest mode of the waves that double the cell, at q = (0, 0, 1/2), is 33 cm⁻¹, with 41% of its kinetic energy on S (15% on S2 and 14% on S1), 36% on Na (13% on Na1 and 12% on Na2) and 23% on Fe. Under 40 cm⁻¹ the fit can be off by tens of cm⁻¹, and can hide a weak instability. A mode can be low because its atoms are heavy, so these shares needn't show which atom is held most loosely.", "At 600 K its phonons are strongly damped. Heat then also shifts their frequencies, which is left out, and can change the value by a third or more.", "A separate calculation of its harmonic spectrum, by frozen waves, found no imaginary mode at its own wavevectors.", "The remaining notes are on the crystal's structure and ground state.", "Without a U, the gap in r²SCAN of a compound with moments on an open d shell can be several times too narrow."]}, "run_times": {"this_property": ["Drawing of randomly displaced supercells: 3 s on 4 vCPUs (AMD EPYC).", "r²SCAN single point, 74 runs (spin-polarised): from 28 s (84 atoms, 6 k-points) to 2.0 min (140 atoms, 4 k-points) on 16 vCPUs, summing to 67 min.", "PBEsol+U single point (28 atoms, 18 k-points, spin-polarised): 34 s on 4 vCPUs (AMD EPYC).", "PBEsol+U single point (28 atoms, 64 k-points, spin-polarised): 28 s on 16 vCPUs (AMD EPYC).", "PBEsol+U relaxation (28 atoms, 18 k-points, spin-polarised, 4 steps): 20 s on 16 vCPUs (AMD EPYC).", "PBEsol+U single point with band energies, 3 runs (28 atoms, 64 k-points, spin-polarised): from 48 s (bands at 27 k-points) to 71 s (bands at 66 k-points) on 16 vCPUs (AMD EPYC), summing to 3.0 min.", "PBEsol+U DFPT permittivity and Born charges with their ground state (28 atoms, 36 k-points, further k-points of its own for the field's response, spin-polarised): 2.3 min on 16 vCPUs (AMD EPYC).", "phono3py and FourPhonon, phonon Boltzmann transport with three-phonon scattering and randomly sampled four-phonon processes, after a fit of force constants to given forces (28 atoms, 189 three-phonon q-points): 6.5 min on 16 vCPUs (AMD EPYC).", "Together these used 21 vCPU-hours."]}}